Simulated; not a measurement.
{"material": "amorphous SiO₂/largely crystalline HfO₂ with an oxide layer of Po", "family": "dipole layers between amorphous silica and largely crystalline hafnia", "design": {"dopant": "Po", "codopant": null, "share": 50}, "added_cations_1e14_per_cm2": {"Po": 7.26}, "method": "Learned potentials made this structure. NEP89 quenched the two films, and PET-MAD relaxed them, and then, with every mass set to 25 u, melted the middle of the stack at 5000 K, held it at 3200 K for 4.5 ps, cooled it to 1400 K in 9 ps and then to 100 K, and relaxed it. r²SCAN at 500 eV (PAW, Γ point, dipole correction) then relaxed it for up to 12 steps, towards 0.12 eV/Å. Atoms tagged 0 stayed where the potentials put them, and those tagged 2 moved as one body. The undoped stacks' and crystalline oxides' values were calculated beforehand in the DFT code, with the same PAW files. A threshold shift is the vacuum step of a blank, which is the same stack with a layer of HfO₂, less this stack's.", "check_against_measurements": "This method missed its check: for six elements, differences between mean shifts were 0.32 V off, where 0.25 was allowed and predicting no change gives 0.44. That supports a large change's direction, and not its size. The other quantities are unchecked. No measured shift was compared for Po.", "limits": "There is no silicon channel, gate metal or fixed charge, and the layer was put at the interface by hand. The potentials have no explicit long-range electrostatics. PET-MAD's energies favour large dipoles more than r²SCAN's do, so it probably exaggerates differences between layers. The slab's free faces can set its gap. The melt's height is fixed by an assumed volume for each oxide, which the added thickness mostly repeats.", "note": "This is one small glass. Its step scatters from glass to glass by 0.6 to 1.2 V, depending on the layer, so only the mean of many is a prediction. A state's shares are as the DFT code divides it among the atoms, and another division would give other shares.", "zero_of_the_shifts": "The blank only adds HfO₂ to HfO₂, which should shift nothing, yet its vacuum step lies 0.26 ± 0.05 V from that of the stack with no layer, for an unknown cause. So the zero of these shifts is unsure by about that much, and those from the blank were mostly more negative than the measured ones.", "threshold_shift_of_all_cells_V": {"mean": -0.785, "standard_error": 0.059, "cells": 126, "mean_from_the_stack_with_no_layer": -0.517}, "r2SCAN": {"vacuum_step_hafnia_less_silica_eV": -0.1, "slab_gap_eV": 2.715, "highest_filled_state_shares": {"Si": 0.0, "O": 0.95, "Hf": 0.05, "Po": 0.0}, "lowest_empty_state_shares": {"Si": 0.02, "O": 0.47, "Hf": 0.02, "Po": 0.49}, "threshold_shift_V": -1.594, "largest_force_left_eV_per_angstrom": 0.27, "dopants": {"Po": {"effective_coordination_number": 3.8, "oxygen_bond_angstrom": 2.088, "share_of_its_oxygens_on_Si": 0.58, "share_of_its_oxygens_on_Hf": 0.31}}, "Si_O_Si_bridges": 40, "oxygens_on_one_Si": 16, "O_O_bonds": 0}, "structure_from_the_learned_potentials": {"cell_angstrom": [10.5, 10.5, 30.0], "elements": "Si O O O O O Si O O O O O Si Si O Si O O O Si O O O Si O Si Si Si O O Si Si O Si Si Si O O O Si Si O Si O O Si O O O O O Si O Si O O O O Si O Si O Si O O O O O O O O O O O O O O O Hf Hf O O O O O Hf Hf Hf Hf O O O O O O O Hf O Hf Hf O Hf O Hf Hf O O O O O Hf O O O O O O Hf O O O Hf O O Hf Hf O Hf O O Hf O Hf Hf O Hf O O O O O O Hf Hf Po Po O O Po O Po O Po Po O O O O O O Po O O O O Po O O", "tags": "110111110011111110000100100001110110001000001000001010101010001011100111111222121221212111212211212222212221112112122112121111122212212211122211111111111111111111111111", "positions_angstrom": [[8.17, 1.744, 14.946], [6.71, 5.134, 11.337], [5.498, 1.942, 7.963], [5.406, 9.314, 14.509], [5.325, 5.035, 14.739], [3.554, 8.164, 9.994], [2.577, 6.964, 9.553], [8.228, 6.948, 14.332], [8.62, 5.064, 6.863], [3.021, 6.167, 8.169], [5.862, 2.101, 11.862], [8.38, 7.197, 11.692], [4.909, 8.627, 10.761], [10.151, 3.843, 15.448], [9.38, 4.78, 11.42], [2.294, 2.261, 15.728], [3.809, 2.78, 15.542], [2.45, 4.68, 5.96], [6.457, 4.384, 8.192], [3.416, 8.642, 6.424], [3.221, 0.674, 7.603], [8.297, 5.92, 9.356], [1.993, 8.897, 7.22], [6.089, 3.212, 7.14], [9.54, 9.052, 13.147], [8.752, 9.887, 7.485], [2.376, 6.126, 6.654], [6.188, 8.374, 7.975], [5.011, 3.895, 6.137], [3.855, 1.777, 10.08], [4.257, 8.523, 13.681], [4.617, 1.223, 11.442], [9.232, 0.253, 6.186], [8.142, 5.762, 10.951], [9.147, 7.483, 13.12], [0.744, 7.982, 7.746], [3.233, 3.182, 7.956], [9.786, 8.64, 7.658], [1.094, 7.585, 9.283], [7.53, 5.58, 7.979], [8.826, 3.444, 6.764], [0.48, 1.343, 7.803], [0.002, 1.269, 6.243], [3.533, 9.895, 5.394], [2.504, 5.94, 10.787], [3.462, 3.5, 6.356], [7.404, 2.807, 6.293], [4.726, 8.61, 7.357], [8.807, 0.345, 8.804], [3.287, 2.171, 5.449], [1.211, 3.433, 15.438], [3.953, 1.818, 8.504], [0.32, 8.104, 15.569], [2.821, 0.724, 5.996], [1.44, 6.952, 18.748], [9.991, 2.781, 5.836], [4.971, 10.213, 11.08], [9.069, 2.975, 8.306], [2.315, 0.445, 13.213], [6.768, 6.92, 7.557], [9.789, 1.638, 8.863], [0.836, 6.633, 6.816], [10.316, 4.941, 12.723], [7.237, 9.408, 7.311], [3.37, 1.454, 12.476], [10.243, 1.761, 10.4], [1.249, 4.181, 12.59], [3.229, 7.18, 5.743], [1.272, 0.677, 5.482], [0.005, 6.518, 13.061], [9.605, 4.159, 13.943], [6.074, 8.404, 9.625], [3.695, 5.163, 20.902], [1.344, 3.613, 18.951], [8.984, 1.806, 21.034], [10.088, 5.288, 24.557], [2.031, 5.294, 24.596], [7.599, 3.546, 22.788], [2.425, 1.814, 19.123], [0.883, 0.038, 24.177], [8.95, 0.295, 19.023], [10.125, 3.538, 22.6], [2.032, 8.787, 24.597], [3.661, 0.026, 18.977], [4.832, 5.3, 24.538], [10.334, 10.445, 20.472], [3.463, 8.792, 23.062], [10.427, 3.564, 20.466], [2.571, 5.259, 19.214], [0.98, 0.376, 12.316], [4.834, 1.799, 24.54], [6.449, 0.301, 18.674], [10.125, 7.04, 22.6], [4.874, 7.044, 22.58], [3.685, 1.816, 20.908], [6.25, 1.785, 20.813], [8.716, 5.296, 23.084], [3.769, 8.861, 20.972], [8.715, 1.796, 23.084], [0.883, 7.04, 24.179], [7.601, 7.048, 22.789], [6.124, 0.048, 24.172], [4.832, 8.797, 24.536], [2.562, 8.697, 19.294], [0.884, 3.539, 24.179], [2.345, 0.04, 22.779], [4.872, 3.543, 22.584], [2.047, 1.57, 17.138], [6.209, 5.254, 20.663], [6.753, 8.664, 17.097], [6.125, 3.547, 24.171], [6.954, 7.127, 19.211], [9.476, 8.716, 17.791], [7.272, 5.297, 24.601], [2.344, 8.801, 17.014], [2.347, 3.543, 22.782], [10.088, 8.796, 24.556], [7.68, 9.056, 19.033], [6.482, 3.455, 18.883], [2.034, 1.789, 24.596], [6.27, 9.031, 20.575], [6.125, 7.047, 24.169], [3.824, 3.416, 18.865], [1.036, 8.688, 20.657], [5.345, 7.142, 20.496], [7.715, 5.172, 19.211], [1.114, 10.303, 18.779], [3.464, 1.792, 23.065], [7.275, 1.799, 24.606], [7.597, 0.049, 22.79], [5.094, 3.524, 20.462], [7.272, 8.799, 24.602], [3.463, 5.295, 23.064], [5.032, 0.129, 20.45], [2.344, 7.043, 22.777], [8.715, 8.798, 23.083], [8.979, 8.74, 20.752], [3.939, 7.114, 19.112], [7.288, 5.319, 17.09], [4.872, 0.046, 22.583], [10.092, 1.789, 24.553], [10.123, 0.036, 22.597], [10.367, 6.939, 20.311], [7.728, 1.888, 19.432], [0.339, 9.851, 16.826], [8.654, 6.74, 16.462], [7.882, 0.317, 15.725], [1.993, 1.039, 14.664], [2.071, 6.991, 15.998], [8.997, 1.425, 13.55], [6.093, 3.954, 13.045], [9.34, 6.319, 18.68], [5.033, 4.204, 16.539], [5.963, 10.282, 16.308], [3.028, 9.516, 13.267], [3.412, 5.386, 17.088], [10.116, 5.242, 16.259], [1.035, 5.337, 20.7], [8.977, 5.286, 20.957], [9.012, 3.455, 19.045], [9.515, 0.288, 11.958], [3.54, 7.376, 14.585], [4.092, 4.346, 12.473], [4.907, 7.965, 12.261], [9.214, 2.582, 15.903], [2.652, 3.962, 11.188], [0.965, 1.693, 20.547], [6.759, 2.475, 14.765]]}, "structure_after_r2SCAN": {"cell_angstrom": [10.5, 10.5, 30.0], "elements": "Si O O O O O Si O O O O O Si Si O Si O O O Si O O O Si O Si Si Si O O Si Si O Si Si Si O O O Si Si O Si O O Si O O O O O Si O Si O O O O Si O Si O Si O O O O O O O O O O O O O O O Hf Hf O O O O O Hf Hf Hf Hf O O O O O O O Hf O Hf Hf O Hf O Hf Hf O O O O O Hf O O O O O O Hf O O O Hf O O Hf Hf O Hf O O Hf O Hf Hf O Hf O O O O O O Hf Hf Po Po O O Po O Po O Po Po O O O O O O Po O O O O Po O O", "tags": "110111110011111110000100100001110110001000001000001010101010001011100111111222121221212111212211212222212221112112122112121111122212212211122211111111111111111111111111", "positions_angstrom": [[8.233, 1.607, 14.793], [7.011, 5.115, 11.471], [5.498, 1.942, 7.963], [5.384, 9.211, 14.456], [5.308, 4.828, 14.565], [3.571, 8.05, 10.009], [2.539, 6.916, 9.559], [8.378, 6.849, 14.246], [8.62, 5.064, 6.863], [3.021, 6.167, 8.169], [5.988, 1.894, 11.818], [8.678, 7.2, 11.615], [4.932, 8.536, 10.736], [10.304, 3.608, 15.31], [9.663, 4.782, 11.302], [2.424, 1.995, 15.612], [3.958, 2.475, 15.437], [2.45, 4.68, 5.96], [6.457, 4.384, 8.192], [3.416, 8.642, 6.424], [3.221, 0.674, 7.603], [8.345, 5.904, 9.327], [1.993, 8.897, 7.22], [6.089, 3.212, 7.14], [9.75, 8.984, 13.186], [8.752, 9.887, 7.485], [2.376, 6.126, 6.654], [6.188, 8.374, 7.975], [5.011, 3.895, 6.137], [3.883, 1.764, 10.079], [4.305, 8.35, 13.613], [4.671, 1.13, 11.408], [9.232, 0.253, 6.186], [8.38, 5.751, 10.931], [9.359, 7.412, 13.109], [0.744, 7.982, 7.746], [3.233, 3.182, 7.956], [9.786, 8.64, 7.658], [1.089, 7.603, 9.281], [7.53, 5.58, 7.979], [8.826, 3.444, 6.764], [0.48, 1.343, 7.803], [0.002, 1.269, 6.243], [3.533, 9.895, 5.394], [2.357, 5.835, 10.722], [3.462, 3.5, 6.356], [7.404, 2.807, 6.293], [4.726, 8.61, 7.357], [8.807, 0.345, 8.804], [3.287, 2.171, 5.449], [1.366, 3.191, 15.314], [3.953, 1.818, 8.504], [0.498, 7.823, 15.514], [2.821, 0.724, 5.996], [1.653, 6.655, 18.476], [9.991, 2.781, 5.836], [4.921, 10.124, 10.976], [9.069, 2.975, 8.306], [2.394, 0.249, 13.106], [6.768, 6.92, 7.557], [9.789, 1.638, 8.863], [0.836, 6.633, 6.816], [10.496, 4.849, 12.687], [7.237, 9.408, 7.311], [3.461, 1.314, 12.477], [10.237, 1.738, 10.395], [1.437, 4.088, 12.617], [3.229, 7.18, 5.743], [1.272, 0.677, 5.482], [0.19, 6.408, 13.088], [9.732, 3.989, 13.82], [6.107, 8.357, 9.61], [3.917, 4.864, 20.719], [1.556, 3.322, 18.799], [9.215, 1.515, 20.855], [10.306, 4.982, 24.385], [2.249, 4.988, 24.424], [7.817, 3.24, 22.616], [2.647, 1.54, 18.972], [1.101, -0.268, 24.005], [9.161, 0.004, 18.862], [10.344, 3.231, 22.428], [2.25, 8.481, 24.424], [3.875, -0.27, 18.785], [5.051, 4.994, 24.366], [10.541, 10.144, 20.317], [3.682, 8.486, 22.89], [10.633, 3.273, 20.301], [2.787, 4.961, 19.048], [1.093, 0.286, 12.152], [5.052, 1.493, 24.368], [6.642, 0.021, 18.517], [10.343, 6.734, 22.428], [5.092, 6.738, 22.408], [3.907, 1.519, 20.725], [6.471, 1.488, 20.658], [8.934, 4.989, 22.912], [3.988, 8.563, 20.78], [8.934, 1.489, 22.912], [1.102, 6.734, 24.007], [7.82, 6.741, 22.617], [6.342, -0.258, 24.0], [5.051, 8.491, 24.364], [2.78, 8.396, 19.106], [1.103, 3.233, 24.007], [2.563, -0.266, 22.606], [5.091, 3.237, 22.411], [2.17, 1.29, 17.014], [6.426, 4.956, 20.485], [6.897, 8.407, 16.922], [6.344, 3.24, 23.999], [7.147, 6.84, 19.03], [9.601, 8.457, 17.582], [7.491, 4.991, 24.429], [2.589, 8.548, 16.848], [2.566, 3.237, 22.609], [10.307, 8.49, 24.384], [7.869, 8.765, 18.882], [6.686, 3.146, 18.706], [2.253, 1.483, 24.424], [6.484, 8.741, 20.417], [6.344, 6.741, 23.996], [4.042, 3.122, 18.685], [1.256, 8.365, 20.471], [5.549, 6.849, 20.334], [7.904, 4.871, 19.042], [1.283, 9.948, 18.595], [3.683, 1.486, 22.892], [7.494, 1.493, 24.434], [7.816, -0.257, 22.618], [5.309, 3.224, 20.302], [7.491, 8.492, 24.43], [3.682, 4.988, 22.892], [5.238, -0.167, 20.295], [2.563, 6.736, 22.605], [8.934, 8.492, 22.91], [9.193, 8.436, 20.558], [4.154, 6.814, 18.933], [7.408, 5.052, 16.929], [5.09, -0.261, 22.411], [10.311, 1.483, 24.38], [10.342, -0.27, 22.425], [10.564, 6.648, 20.15], [7.944, 1.594, 19.28], [0.52, 9.574, 16.71], [8.814, 6.486, 16.373], [7.816, 0.23, 15.581], [2.039, 0.771, 14.575], [2.229, 6.727, 15.934], [8.964, 1.269, 13.347], [6.14, 3.816, 12.914], [9.523, 6.061, 18.493], [5.194, 3.94, 16.374], [6.01, 10.023, 16.287], [3.057, 9.296, 13.119], [3.622, 5.097, 16.944], [10.271, 4.994, 16.13], [1.252, 5.068, 20.502], [9.195, 4.986, 20.768], [9.223, 3.166, 18.872], [9.63, 0.111, 11.868], [3.622, 7.16, 14.462], [4.251, 4.196, 11.975], [5.027, 7.85, 12.202], [9.378, 2.329, 15.73], [2.59, 3.878, 11.032], [1.181, 1.376, 20.357], [6.938, 2.533, 14.615]]}, "run_times": ["melt and quench of 2 cells with the learned potential PET-MAD, 64 runs (168 atoms): 2,073 to 5,626 s each on 4 vCPUs (AMD EPYC, Intel Xeon).", "r²SCAN relaxation, 128 runs (168 atoms): 518 to 2,267 s each on 16 vCPUs (AMD EPYC, Intel Xeon).", "HSE06 single point, 4 runs (168 atoms): 678 to 897 s each on 16 vCPUs (AMD EPYC)."]}